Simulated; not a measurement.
{"what": "The passage of one Ir atom through monolayer 1T-HfS₂ with no defect.", "series": ["Metals through monolayer 1T-HfS₂ with no defect (the metal changes)", "Ir through openings in monolayer 1T-HfS₂ (the opening changes)", "Ir through sheets with no defect (the sheet changes)"], "method": "Plane-wave PAW DFT in our DFT code, with a smooth cutoff about 570 eV, Gaussian smearing of 0.01 eV, a dipole correction and a search for lower electronic states at each minimum and top. Structures, and every value that names no other method, are from r²SCAN+rVV10 on Γ alone, at its own lattice constant. The values of HSE06+rVV10, rev-vdW-DF2, RPBE are single points at those structures, and not their own minima or saddles. HSE06's rVV10 has our DFT code's own fitted damping. RPBE has no dispersion. Each value under energies includes the change that r²SCAN+rVV10 gave on a Γ-centred 3×3 k-mesh. The periodic cell is neutral, with one guest, and the sheet free-standing, with no substrate, metal film or field. Energies are static, with no zero-point or thermal terms, and with collinear spin and no spin–orbit coupling.", "search": "The learned potential PET-MAD-S 1.6 proposed the structures: it dropped the atom on up to ten spots of each face (or of one, where they're alike) and put it at 16 random places in the sheet, all within 2.4 Å of the cell's middle, and relaxed 12 ways through, of which 2 had their minima relaxed in DFT. The minima and tops given here were then relaxed in r²SCAN+rVV10, with every atom free and the cell fixed, the tops by a climbing elastic band. The atom was also dropped on any of the usual sites that those lacked in r²SCAN+rVV10 itself. The path is the lowest over all those hops, which may be joined through copies by symmetry. Hops that looked far lower than the highest weren't climbed. No path was tried on which the atom stays behind in place of one of the sheet's, so a lower route may exist.", "lab_check": "The barriers are unchecked, as we found no measured one for a metal's passage through a known opening. Against related measurements, mostly on supported sheets or bulk crystals, r²SCAN+rVV10 missed two of our marks. Taking a top under the free atom's energy plus 0.3 eV as passable, it gave 4 of 5 reported outcomes (3 of them inferred with DFT's help), but not the only one that was blocked, Au at bilayer silica. For K on graphene it gave a binding 46% (0.46 eV) stronger, and a height just over 7% lower, than those on graphite, against marks of 25% and 7%. It met our marks on 6 bond lengths in graphene's holes (1.2% off on average; 4 are EXAFS fits of N-doped carbon powders) and on adatoms' sites and magnetism (5 of 6 right, but not Co's site).", "known_errors": "The search can miss a lower path or minimum. A second one, with other random starts and twice the effort, moved 5 of 58 random cases' barriers by over 0.1 eV: one down by 0.4 eV (53%), and four up by 8 to 14%. Another learned potential led DFT to a barrier over 0.1 eV lower in 2 of 27 (by 4 to 5%), and to such a deeper minimum in 1 of 28 (by 7% of its binding). Cells about twice as large moved 10 barriers by 0.05 eV on average (1.5% of their mean, but 45% of the smallest), and their binding energies by up to 7%, though the cases that depend most on the k-mesh weren't among them. In 4 cases VASP, on the same structures, differed by up to 0.02 eV in the barrier (at most 8%) and up to 0.13 eV in the binding energy (29% of that one).", "definitions": "A minimum counts if the guest has pulled none of the sheet's atoms from its place, or else only where no other was found. A landing is the lowest such one that an atom dropped from that side relaxed into, which can lie within the sheet, or at which the proposed paths stopped at over 1.9 Å from the middle on that side, if the way from there has the same top. A barrier is the path's top over that landing, so it leaves out the energy to get away again afterwards. The binding energy is the free atom's and the empty sheet's, less that of the deepest minimum that counts, which needn't lie on the path. A height is over the sheet's middle plane, as that lies about the atom. The solid metal is fcc Ir.", "doubts": ["Some of these results are doubtful; see the notes after them."], "empty_sheet": {"cell": "Hf16S32", "unstrained_lattice_constant_A": 3.633, "faces_are_alike": true, "widest_straight_channel_radius_to_the_nuclei_A": 1.21, "cell_moment_muB": {"r²SCAN+rVV10": 0.0, "HSE06+rVV10": 0.0, "rev-vdW-DF2": 0.0, "RPBE": 0.0}, "highest_filled_and_lowest_empty_level_from_the_upper_vacuum_eV": {"r²SCAN+rVV10": [-6.69, -5.09], "HSE06+rVV10": [-7.04, -4.94]}}, "free_atom_moment_muB": {"r²SCAN+rVV10": 3.0, "HSE06+rVV10": 3.0, "rev-vdW-DF2": 3.0, "RPBE": 3.0}, "energies": {"barrier_from_above_eV": {"r²SCAN+rVV10": 2.25, "HSE06+rVV10": 2.32, "rev-vdW-DF2": 1.95, "RPBE": 1.96}, "binding_energy_eV": {"r²SCAN+rVV10": 4.86, "HSE06+rVV10": 4.78, "rev-vdW-DF2": 5.23, "RPBE": 4.13}, "top_over_the_free_atom_eV": {"r²SCAN+rVV10": -2.6, "HSE06+rVV10": -2.46, "rev-vdW-DF2": -3.28, "RPBE": -2.17}, "deepest_minimum_over_the_solid_metal_eV": {"r²SCAN+rVV10": 2.73}, "top_over_the_solid_metal_eV": {"r²SCAN+rVV10": 4.98}}, "agreement": {"barrier_from_above": "The 4 functionals span 0.37 eV (16% of r²SCAN+rVV10's value), and agree on the sign.", "binding_energy": "The 4 functionals span 1.10 eV (23% of r²SCAN+rVV10's value), and agree on the sign.", "top_over_the_free_atom": "The 4 functionals span 1.11 eV (43% of r²SCAN+rVV10's value), and agree on the sign."}, "rates": {"about": "log₁₀ of the passages a second of an atom at the upper landing, by Arrhenius's law with an assumed, and not calculated, attempt frequency of 10¹³ per second. It leaves out getting away on the far side, and the atom's leaving by easier ways.", "at_100_C": {"r²SCAN+rVV10": -17.4, "HSE06+rVV10": -18.3, "rev-vdW-DF2": -13.3, "RPBE": -13.5, "spread_in_decades": 5.0}, "at_400_C": {"r²SCAN+rVV10": -3.8, "HSE06+rVV10": -4.4, "rev-vdW-DF2": -1.6, "RPBE": -1.7, "spread_in_decades": 2.8}}, "landing_from_above": {"height_A": 1.94, "nearest_neighbours_A": {"S": [2.27, 2.29, 2.3], "Hf": [2.79, 2.82, 2.84]}, "guest_hirshfeld_moment_muB": 0.56, "guest_bader_charge_e": -0.12, "largest_move_of_a_sheet_atom_A": 0.22, "cell_moment_muB": {"r²SCAN+rVV10": 1.0, "HSE06+rVV10": 1.0, "rev-vdW-DF2": 1.0, "RPBE": 1.0}, "highest_filled_and_lowest_empty_level_from_the_upper_vacuum_eV": {"r²SCAN+rVV10": [-5.78, -5.45], "HSE06+rVV10": [-6.19, -5.13]}}, "top_of_the_path": {"height_A": 0.1, "nearest_neighbours_A": {"S": [2.38, 2.38, 2.46, 2.63], "Hf": [2.51, 2.53, 2.87, 3.17]}, "guest_hirshfeld_moment_muB": 0.19, "guest_bader_charge_e": -0.23, "sheet_bonds_opened": ["Hf–S from 2.54 to 4.18 Å", "Hf–S from 2.54 to 4.17 Å"], "largest_move_of_a_sheet_atom_A": 1.19, "cell_moment_muB": {"r²SCAN+rVV10": 1.0, "HSE06+rVV10": 1.0, "rev-vdW-DF2": 1.0, "RPBE": 1.0}, "highest_filled_and_lowest_empty_level_from_the_upper_vacuum_eV": {"r²SCAN+rVV10": [-5.17, -4.99], "HSE06+rVV10": [-5.27, -4.85]}, "energy_of_bending_the_sheet_alone_eV": 3.77}, "path": {"about": "From above to below, in r²SCAN+rVV10, without the finer mesh. Energies count from the landing from above, and the images' include the smearing's entropy.", "steps": [{"minimum_eV": 0.0, "height_A": 1.94, "nearest_neighbours_A": {"S": [2.27, 2.29, 2.3], "Hf": [2.79, 2.82, 2.84]}}, {"hop": "climbed", "top_eV": 0.51, "images_height_A": [1.94, 1.77, 1.6, 1.42, 1.11], "images_eV": [0.0, 0.22, 0.2, 0.51, 0.24], "images_cell_moment_muB": [1.0, 1.0, 1.0, 1.0, 1.0]}, {"minimum_eV": 0.24, "height_A": 1.11, "nearest_neighbours_A": {"S": [2.31, 2.32, 2.6], "Hf": [2.46, 2.81, 2.86]}}, {"hop": "climbed", "top_eV": 1.9, "images_height_A": [1.11, 1.06, 0.68, 0.1, -0.0], "images_eV": [0.24, 0.44, 1.28, 1.9, 1.76], "images_cell_moment_muB": [1.0, 1.0, 1.0, 1.0, 1.0]}, {"minimum_eV": 1.76, "height_A": -0.0, "nearest_neighbours_A": {"S": [2.38, 2.38, 2.44, 2.44], "Hf": [2.52, 2.52, 3.04, 3.04]}}, {"hop": "a copy of another by symmetry", "top_eV": 1.9, "images_height_A": [0.0, -0.1, -0.68, -1.06, -1.11], "images_eV": [1.76, 1.9, 1.28, 0.44, 0.24], "images_cell_moment_muB": [1.0, 1.0, 1.0, 1.0, 1.0]}, {"minimum_eV": 0.24, "height_A": -1.11, "nearest_neighbours_A": {"S": [2.31, 2.32, 2.6], "Hf": [2.46, 2.81, 2.86]}}, {"hop": "a copy of another by symmetry", "top_eV": 0.51, "images_height_A": [-1.11, -1.42, -1.6, -1.77, -1.94], "images_eV": [0.24, 0.51, 0.2, 0.22, 0.0], "images_cell_moment_muB": [1.0, 1.0, 1.0, 1.0, 1.0]}, {"minimum_eV": 0.0, "height_A": -1.94, "nearest_neighbours_A": {"S": [2.27, 2.29, 2.3], "Hf": [2.79, 2.82, 2.84]}}], "higher_paths_tops_eV": [2.02]}, "structures": {"about": "Cartesian positions in Å, from r²SCAN+rVV10, of the guest and of 24 of the sheet's atoms about its way.", "cell": [[14.533, 0.0, 0.0], [-7.267, 12.586, 0.0], [0.0, 0.0, 17.0]], "empty": ["Hf -0.91 1.57 0.00", "S 0.91 0.52 1.44", "S -0.91 -0.52 -1.44", "S -0.91 3.67 1.44", "S -2.72 2.62 -1.44", "Hf 0.91 -1.57 0.00", "S 2.73 -2.62 1.44", "S 0.91 -3.67 -1.44", "Hf 2.72 1.57 0.00", "S 4.54 0.53 1.44", "S 2.73 -0.52 -1.44", "Hf 0.91 4.72 0.00", "S 2.72 3.67 1.44", "S 0.91 2.62 -1.44", "Hf 4.54 -1.57 0.00", "S 4.54 2.62 -1.44", "S -4.54 -2.62 1.44", "Hf -4.54 1.57 0.00", "S -2.73 0.53 1.44", "S -4.54 -0.52 -1.44", "Hf -0.91 -4.72 0.00", "Hf -2.72 -1.57 0.00", "S -0.91 -2.62 1.44", "S -2.72 -3.67 -1.44"], "landing_from_above": ["Ir -0.89 -0.48 1.94", "Hf -0.91 1.53 0.00", "S 1.08 0.59 1.56", "S -0.91 -0.53 -1.50", "S -0.91 3.65 1.44", "S -2.71 2.61 -1.43", "Hf 0.89 -1.55 0.03", "S 2.72 -2.62 1.45", "S 0.92 -3.64 -1.43", "Hf 2.73 1.58 -0.03", "S 4.57 0.53 1.42", "S 2.71 -0.53 -1.42", "Hf 0.91 4.71 0.01", "S 2.74 3.68 1.43", "S 0.90 2.61 -1.43", "Hf 4.54 -1.57 0.00", "S 4.53 2.62 -1.46", "S -4.54 -2.62 1.45", "Hf -4.55 1.58 -0.04", "S -2.88 0.58 1.55", "S -4.52 -0.54 -1.43", "Hf -0.91 -4.72 -0.06", "Hf -2.71 -1.56 0.03", "S -0.92 -2.74 1.51", "S -2.73 -3.64 -1.43"], "top_of_the_path": ["Ir -0.14 -0.05 0.09", "Hf -1.06 1.97 -1.11", "S 1.11 0.36 2.08", "S -1.17 -0.39 -2.03", "S -0.93 3.54 0.91", "S -3.11 2.92 -1.98", "Hf 1.11 -1.99 1.08", "S 3.15 -2.94 1.95", "S 0.95 -3.55 -0.94", "Hf 2.61 1.52 0.35", "S 4.57 0.54 1.62", "S 2.23 -0.62 -0.89", "Hf 0.93 4.78 -0.24", "S 2.55 3.78 1.46", "S 1.20 2.72 -1.69", "Hf 4.50 -1.60 0.22", "S 4.45 2.53 -1.24", "S -4.46 -2.52 1.28", "Hf -4.56 1.57 -0.26", "S -2.31 0.74 0.92", "S -4.58 -0.56 -1.59", "Hf -0.91 -4.79 0.24", "Hf -2.58 -1.52 -0.28", "S -1.16 -2.74 1.70", "S -2.56 -3.76 -1.43"]}, "notes_on_the_results": {"doubts": ["The finer k-mesh moved r²SCAN+rVV10's barrier from 1.90 to 2.25 eV, so it probably depends on the cell's size too."]}, "run_times": ["relaxation with r²SCAN+rVV10 in our DFT code (3 atoms): 8 s on 8 vCPUs (AMD EPYC).", "starting structures, relaxed by the learned potential PET-MAD-S 1.6 (48 atoms): 26 s on 4 vCPUs (AMD EPYC).", "r²SCAN+rVV10 relaxations in our DFT code, with searches for lower electronic states, 10 runs (48 to 49 atoms): 41 to 551 s each on 16 vCPUs (AMD EPYC, Intel Xeon).", "a search for resting places and paths, by the learned potential PET-MAD-S 1.6 (49 atoms): 865 s on 8 vCPUs (AMD EPYC).", "r²SCAN+rVV10 climbing elastic band in our DFT code, with a search for lower electronic states at its top, 3 runs (49 atoms): 1,054 to 1,159 s each on 16 vCPUs (AMD EPYC).", "single points in our DFT code, with searches for lower electronic states, by r²SCAN+rVV10, rev-vdW-DF2, RPBE, 4 runs (1 to 49 atoms): 139 to 632 s each on 16 vCPUs (AMD EPYC).", "HSE06+rVV10 single point in our DFT code, started from r²SCAN+rVV10's, with searches for lower electronic states, 4 runs (1 to 49 atoms): 27 to 52 s each on one H200.", "single points in our DFT code, with searches for lower electronic states, by r²SCAN+rVV10 (48 atoms): 56 s on 16 vCPUs (AMD EPYC).", "r²SCAN+rVV10 relaxation of the solid metal in our DFT code (1 atoms): 9 s on 8 vCPUs (AMD EPYC)."]}